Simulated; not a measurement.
{"fragment": "SiH3CH3", "formula": "SiCH6", "covered_by": "CO*, 6 in the cell, or 5.7 a nm²", "face": "δ-Ni₂Si(100)", "about": "Part of a network of reactions for the thermal atomic layer deposition of Ni2Si on itself. The slab was cut from the crystal at rev-vdW-DF2's lattice (a = 5.016, b = 3.715, c = 7.040 Å), and is 6.9 Å thick, with its lowest 44% of atoms held and Ni outermost. In rev-vdW-DF2 it had the lowest surface energy, by only 1 to 3%, of 57 endings of 9 low-index faces that aren't polar, each in its smallest cell, at chemical potentials midway between those of the film's equilibria with its two neighbouring solids. In rev-vdW-DF2's tests of this slab with Cl, CO and an adatom, a finer k-mesh than the energies' moved an energy of adsorption by up to 0.007 eV (0.5%), a wider cell (where the site was the same) by 0.009 eV (0.7%), and more held layers by 0.07 eV (5.0%), where the percentages are of those energies' mean size. The film is taken to be this form of the crystal, though it may grow in another, or be amorphous.", "method": "Plane-wave PAW DFT in our DFT code. rev-vdW-DF2 made the structures and vibrations, from starts that learned potentials proposed, and r²SCAN+rVV10, optB88-vdW and RPBE are single points on those structures. optB88-vdW is close kin to rev-vdW-DF2, so their agreement shows little. RPBE has no dispersion, so it binds large fragments too weakly, to the slab and to each other. A star marks what is adsorbed. Energies are electronic, with no zero-point energy unless they say so. PET-MAD ran with D3 dispersion. The slab is Ni48Si24, with its lowest 32 atoms held, in a cell of 1.05 nm² by 27.5 Å, with a dipole correction. Its k-mesh is 2×2 shifted for structures and 3×3 for energies, which are extrapolated from a Gaussian smearing of 0.2 eV. Each energy had a search for lower electronic states. rev-vdW-DF2's also tested for a magnet, and the other methods have spin only where it found one. In a bond or a structure the slab's atoms are marked (s) and the layer's (l), and z is from the slab's highest atom under the layer alone. Atoms count as bonded within 1.22 times the sum of their covalent radii plus 0.1 Å, and hollows of different stacking aren't told apart. Wavenumbers are with the slab held still, so by the reduced mass the stretch of a bond to one of its atoms is too low, by up to about half where that atom is much the lighter. The layer is held still too, so the stretch of a heavy atom's bond to one of its light atoms can be several times too low. The layer's copies are spectators, and whatever the equation names is added to them. Every structure has that same count, which stay whole on the slab but are arranged anew, and its energy is taken against the layer alone, as its own search arranged it, which needn't be the lowest way. What is added can squeeze the spectators into the rest of a small cell, which can cost more than on a wide face at this coverage. Only a metal atom that is added, bare or in a complex, may bond to spectators, and not if one of its ligands is their like. Any other bond to one counts as another species, and so as another step. Whether such a layer would form, or last at a process's temperature, isn't tested here.", "the_layer_alone_in_rev-vdW-DF2": {"copies_by_their_bonds": {"C to 1 Ni": 6}}, "known_errors": ["Against 9 binding energies of H, O and small molecules on Ru, Rh and Ir, derived from measurements, the mean absolute error was 0.33 eV (29% of the mean size) in rev-vdW-DF2, 0.49 (43%) in r²SCAN+rVV10, 0.33 (29%) in optB88-vdW and 0.29 (25%) in RPBE. In rev-vdW-DF2, all of them were too strong. RPBE's error is mostly that of NH₃ and two alkanes, which it binds too weakly or not at all. In rev-vdW-DF2, 7 differences between them of over 0.2 eV (0.61 on average) were 25% off, and 100% had the right sign. So rev-vdW-DF2 missed our pass mark (0.2 eV and 25%, with differences under 50% off and 85% right in sign). Trends between faces are barely tested. No measured case had a halogen, a precursor or a large ligand, or was on Mo or a compound.", "That check is of clean faces. Among spectators only two values were checked, water's binding among O on Ru and CO's barrier to burning among O on Rh (with 0.44 of a layer, against the measured 0.5), and the mean absolute error was 0.18 eV (20% of the mean size) in rev-vdW-DF2, 0.33 (37%) in r²SCAN+rVV10, 0.18 (21%) in optB88-vdW and 0.27 (30%) in RPBE. These are too few for a pass.", "A lower arrangement may exist. A fragment that is no step's reactant has seldom had such a start.", "Of 161 random states and tops on covered faces, a search twice as long from another seed found one lower by over 0.1 eV for 29 (18%), by 1.12 eV at most, and only a higher one for 25. It found one for 1 of the 2 that had none.", "In 14 random cases with no spin in the narrower cells, VASP's r²SCAN+rVV10 gave the saddles' heights over their two ends within 0.008 eV of this program's on average (1.0% of their mean size), and 0.04 eV at worst."], "search": "The learned potential PET-MAD relaxed 56 starts, and then 32 changes to the lowest. The starts brought the free molecule down onto the layer or into a hole in it, or took its poses from the clean face, so a lower form may lie behind a barrier. Some were set aside, as it broke up (4 starts). Another learned potential relaxed the lowest again. DFT relaxed 4 of the proposed structures.", "reaction": "SiH3CH3(g) → SiH3CH3*", "its_energy_eV": {"covered": {"rev-vdW-DF2": -1.39, "r²SCAN+rVV10": -1.63, "optB88-vdW": -1.34, "RPBE": -0.47, "range": "1.16 eV, 96% of their mean size (0.29 eV without RPBE)", "signs": "agree"}, "clean": {"rev-vdW-DF2": -1.8, "r²SCAN+rVV10": -2.1, "optB88-vdW": -1.67, "RPBE": -1.05}}, "rise_from_the_clean_face_eV": {"rev-vdW-DF2": 0.41, "r²SCAN+rVV10": 0.46, "optB88-vdW": 0.33, "RPBE": 0.58, "range": "0.25 eV, 56% of their mean size (0.13 eV without RPBE)", "signs": "agree"}, "entrance": "PET-MAD pressed the molecule through the layer onto the slab and lifted it off in several ways, and DFT relaxed only the highest point of the lowest one or two, with the height of its centre held and springs that keep its bonds from stretching far, which can raise it. A point whose layer then moved by over 0.8 Å is passed over, so the easiest way in may be lower. It lay 5.0 Å from the slab, and at -0.16 eV against the free molecule in rev-vdW-DF2. So no clear barrier over the gas was seen, but the potential may hide one further in. The layer moved by up to 0.3 Å in that relaxation, so a point further in may lie higher.", "in_rev-vdW-DF2": {"bonded": "Si to 2 Ni; H to 1 Ni (×2)", "bonded_on_the_clean_face": "Si to 2 Ni; H to 1 Ni (×2)", "bonds_to_the_slab_Å": {"Si5–Ni(s)": [2.29, 2.36], "H7–Ni(s)": [1.56], "H8–Ni(s)": [1.56]}, "own_bonds_Å": {"C1–H2": 1.1, "C1–H3": 1.09, "C1–H4": 1.1, "C1–Si5": 1.87, "Si5–H6": 1.49, "Si5–H7": 1.77, "Si5–H8": 1.75}, "bader_charge_e": 0.09, "bader_charges_e": {"C1": -0.72, "H2": 0.03, "H3": 0.02, "H4": 0.03, "Si5": 2.18, "H6": -0.65, "H7": -0.4, "H8": -0.41}, "work_function_eV": {"the_layer_alone": 5.7, "with_it": 5.34}, "wavenumbers_cm-1": "92 103 161 177 204 266 400 470 666 703 712 757 873 902 975 1235 1397 1405 1638 1676 2166 2950 3020 3068", "to_the_nearest_spectators_Å": ["H3–C(l) 2.72", "H3–C(l) 2.75", "H6–C(l) 2.87"], "structure_Å": "C1 0.00 0.00 3.09; H2 -0.66 -0.42 3.86; H3 0.63 -0.81 2.70; H4 0.65 0.76 3.56; Si5 -1.05 0.78 1.75; H6 -1.96 1.78 2.38; H7 0.14 1.93 1.12; H8 -2.20 -0.53 1.51; Ni(s) -0.18 1.46 -0.33; Ni(s) -1.93 -0.39 -0.02; C(l) 2.97 -1.00 1.34; C(l) 0.61 -3.37 1.71; C(l) -2.75 4.33 1.34"}, "doubts": ["Some of these results are doubtful; see the notes after them."], "notes_on_the_results": {"doubts": ["On PET-MAD 7 of 40 starts of SiH3CH3* on the clean face broke up, so it may split as it lands. Its state is only the lowest that stayed whole."]}, "run_times": ["a search for a fragment's layers with the learned potential PET-MAD (112 atoms): 4,357 s on 16 vCPUs (AMD EPYC).", "anneals by molecular dynamics, and relaxations with a learned potential, and not DFT (84 atoms): 110 s on one shared H100.", "relaxations with a learned potential, and not DFT, 2 runs (84 to 92 atoms): 1 to 2 s each on one shared H100.", "rev-vdW-DF2 relaxation of a slab in our DFT code, 9 runs (84 to 92 atoms): 111 to 685 s each on 16 vCPUs (AMD EPYC, Intel Xeon).", "rev-vdW-DF2 single point on a slab in our DFT code, with a search for lower electronic states, 5 runs (84 to 92 atoms): 38 to 523 s each on 16 vCPUs (AMD EPYC, Intel Xeon).", "a search for a fragment's poses with the learned potential PET-MAD (80 atoms): 400 s on 16 vCPUs (AMD EPYC).", "a search for a fragment's poses among spectators with the learned potential PET-MAD (92 atoms): 964 s on 16 vCPUs (Intel Xeon).", "r²SCAN+rVV10 single point on a slab in our DFT code, with a search for lower electronic states, 3 runs (84 to 92 atoms): 180 to 442 s each on 16 vCPUs (AMD EPYC, Intel Xeon).", "optB88-vdW single point on a slab in our DFT code, with a search for lower electronic states, 3 runs (84 to 92 atoms): 55 to 150 s each on 16 vCPUs (AMD EPYC, Intel Xeon).", "RPBE single point on a slab in our DFT code, with a search for lower electronic states, 3 runs (84 to 92 atoms): 44 to 61 s each on 16 vCPUs (AMD EPYC, Intel Xeon).", "rev-vdW-DF2 force constants of an adsorbate by finite differences in our DFT code, 2 runs (92 atoms): 413 to 794 s each on 16 vCPUs (AMD EPYC, Intel Xeon).", "rev-vdW-DF2 relaxation with a molecule's height held in our DFT code, with the learned potential PET-MAD choosing the steps, 2 runs (92 atoms): 229 to 291 s each on 16 vCPUs (Intel Xeon)."]}